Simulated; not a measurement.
{"formula": "CsUO3Cl", "space_group": "P2_1/m", "property": "spin–orbit splittings at the band edges", "method": {"name": "r²SCAN with spin–orbit coupling", "program": "dft", "known_error": "In our tests on 11 semiconductors with no atom heavier than tellurium, r²SCAN's split-off energies were typically 5% under the measured ones (in Carrier and Wei, arXiv:cond-mat/0403409), while its gaps are usually too narrow, and its spin splittings have had only one test against measurement (Sakano et al., arXiv:1205.3005)."}, "notes": ["The bands, and so the gap, were made self-consistent with spin–orbit coupling, with no atom moved.", "The crystal has an inversion, which with time reversal keeps every level twofold, so no band's spins are split.", "Coordinates of k are in the reciprocal axes of the conventional cell.", "The remaining notes are on the crystal's structure and ground state.", "Where empty 5f levels set the gap, that in r²SCAN can be far narrower than a hybrid functional's, and we haven't tested it against measurement.", "With spin–orbit coupling a gap in r²SCAN is usually too narrow, so it needn't be nearer the real one than the gap without."], "structure": {"cell": {"a": 7.835, "b": 4.138, "c": 8.89, "beta": 105.58}, "sites": [["Cs", "2e", 0.148, 0.25, 0.2527], ["U", "2e", 0.3815, 0.25, 0.8309], ["O", "2e", 0.175, 0.25, 0.8894], ["O", "2e", 0.5529, 0.25, 0.0815], ["O", "2e", 0.5742, 0.25, 0.7548], ["Cl", "2e", 0.7796, 0.25, 0.4082]], "relaxed_in": "r²SCAN", "starting_structure": "a measured one from the Crystallography Open Database"}, "values": {"r²SCAN_gap_without_the_coupling_eV": 2.1, "r²SCAN_gap_with_the_coupling_eV": 1.65, "valence_top_at": "zone-boundary point k = (0, 0, 0.5)", "conduction_bottom_at": "near k = (0.53, 0, −0.39)", "valence_spin_splitting_meV": 0, "valence_spin_splitting_coefficient_α_eV_Å": 0, "conduction_spin_splitting_meV": 0, "conduction_spin_splitting_coefficient_α_eV_Å": 0}, "ground_state": {"method": "r²SCAN", "program": "dft", "energy_above_hull_meV_per_atom": 0, "magnetic_order": "none"}, "notes_on_the_results": {"notes": ["Without the coupling, neither edge is a threefold level that lies clear of the other bands, so no split-off energy is given."]}, "run_times": {"this_property": ["r²SCAN+SOC single point with band energies (12 atoms, 36 k-points, with a search for the band edges over many further k-points): 2.8 min on 16 vCPUs (AMD EPYC)."]}}